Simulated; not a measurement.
{"formula": "Ti2PdPtGe2", "space_group": "Pm", "property": "effective masses", "method": {"name": "r²SCAN without spin–orbit coupling or phonons, as the bare bands' conductivity masses, averaged over each edge's carriers at 300 K", "program": "The DFT code and BoltzTraP2 26.3.1", "known_error": "In our tests against HSE06 with spin–orbit coupling, r²SCAN's mean masses were 8% off for the electrons of 12 semiconductors and 13% off for the holes of nine, which were mostly too light."}, "notes": ["A carrier's mass is the harmonic mean over directions.", "The distance to the next band is the least at one k-point, among the states within 0.1 eV of the edge.", "Spin–orbit coupling on its heavy atoms can change the masses markedly.", "Spin–orbit coupling splits a degenerate valence top, and can make the holes' density-of-states mass lighter.", "Coordinates of k are in the reciprocal axes of the conventional cell.", "The remaining notes are on the crystal's structure and ground state.", "In an intermetallic compound, boride, carbide or silicide of a transition metal, the gap in r²SCAN can be too wide as well as too narrow."], "values": {"electron_mass_mₑ": 1.7, "electron_masses_by_direction_mₑ": {"at 3° from the normal to the bc plane": 1.3, "along b": 1.6, "at 3° from c": 2.5}, "electron_density_of_states_mass_mₑ": 1.7, "effective_density_of_conduction_states_at_300_K_per_cm3": 5.8e+19, "conduction_bottom_at": "zone-boundary point k = (0.5, 0.5, −0.5)", "distance_to_the_next_conduction_band_eV": 0.03, "hole_mass_mₑ": 1.2, "hole_masses_by_direction_mₑ": {"at 10° from a": 1.2, "along b": 1.2, "at 10° from the normal to the ab plane": 1.2}, "hole_density_of_states_mass_mₑ": 3.8, "effective_density_of_valence_states_at_300_K_per_cm3": 1.8e+20, "valence_top_at": "Γ", "distance_to_the_next_valence_band_eV": 0.0}, "structure": {"cell": {"a": 7.266, "b": 4.195, "c": 13.912, "beta": 100.02}, "sites": [["Ti", "1a", 0, 0, 0], ["Ti", "1a", 0.2495, 0, 0.75], ["Ti", "1a", 0.4993, 0, 0.5001], ["Ti", "1a", 0.7495, 0, 0.249], ["Ti", "1b", 0.0001, 0.5, 0.4999], ["Ti", "1b", 0.2491, 0.5, 0.249], ["Ti", "1b", 0.4994, 0.5, 0.0002], ["Ti", "1b", 0.7499, 0.5, 0.75], ["Pd", "1a", 0.187, 0, 0.5624], ["Pd", "1a", 0.6871, 0, 0.0618], ["Pd", "1a", 0.9371, 0, 0.8126], ["Pd", "1b", 0.1868, 0.5, 0.0619], ["Pt", "1a", 0.4372, 0, 0.3123], ["Pt", "1b", 0.4374, 0.5, 0.8127], ["Pt", "1b", 0.6874, 0.5, 0.5622], ["Pt", "1b", 0.9369, 0.5, 0.3123], ["Ge", "1a", 0.1249, 0, 0.3755], ["Ge", "1a", 0.3742, 0, 0.1236], ["Ge", "1a", 0.6265, 0, 0.8755], ["Ge", "1a", 0.8766, 0, 0.6258], ["Ge", "1b", 0.123, 0.5, 0.8751], ["Ge", "1b", 0.3728, 0.5, 0.6245], ["Ge", "1b", 0.6243, 0.5, 0.3746], ["Ge", "1b", 0.8741, 0.5, 0.1235]], "relaxed_in": "r²SCAN", "starting_structure": "a calculated one from the Open Quantum Materials Database"}, "ground_state": {"method": "r²SCAN", "program": "dft", "energy_above_hull_meV_per_atom": 33, "magnetic_order": "none"}, "notes_on_the_results": {"notes": ["Three bands meet at the valence top, to within 5 meV."]}, "run_times": {"this_property": ["r²SCAN single point with band energies, 6 runs (24 atoms, 60 k-points): from 44 s (bands at 44 k-points) to 3.6 min (bands at 267 k-points) on 16 vCPUs, summing to 15 min.", "BoltzTraP2, band interpolation and Boltzmann transport (24 atoms, 17 bands, 821 irreducible k-points): 29 s on 4 vCPUs (Intel Xeon).", "Together these used 3.9 vCPU-hours."]}}